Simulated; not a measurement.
{"formula": "LaSb", "space_group": "Fm-3m", "property": "phonon spectrum", "method": {"name": "harmonic phonons by finite displacements in r²SCAN+rVV10", "program": "The DFT code for the forces and phonopy 4.13 for the interpolation, with our own scripts for the force constants and sums", "known_error": "In our tests on crystals that r²SCAN makes metals without moments, the entropy at 298 K was typically 2% from the measured one and at worst 13% too low (13 crystals), the highest optical frequency at Γ, without any longitudinal shift, typically 4% and at worst 14% (14), and the zone's boundary wasn't tested."}, "notes": ["The force constants are from frozen waves at 8 distinct wavevectors, on a superlattice that is at least 18 Å across.", "The electrons are smeared by 0.15 eV, which weakens any anomaly that comes from the Fermi surface.", "The sums over the modes are given whether or not the crystal survives to each temperature, and leave out anharmonicity, thermal expansion and the electrons' part.", "The k-points can move a metal's low modes far: in our tests a denser mesh raised one by half in one metal, and made a large imaginary one real in another.", "An instability that the Fermi surface causes between the calculated wavevectors could be missed, as could a weak one to a uniform strain.", "The Debye temperature is that of a Debye spectrum with the same mean frequency, and can lie far from the usual one, which rests on the sound waves.", "The dispersion's lines are in the reciprocal axes of the conventional cell, and run from Γ up to the wave that doubles the primitive cell. A point with * is interpolated, which is least sure for the lowest branches, and can make a real mode imaginary.", "The values leave out spin–orbit coupling."], "caution": "Some of these results are doubtful; see the notes after them.", "values": {"has_imaginary_modes": false, "highest_frequency_cm-1": 163, "optical_frequencies_at_gamma_cm-1": [121, 121, 121], "frequencies_at_zone_boundary_cm-1": {"X": [60, 60, 83, 122, 122, 135], "L": [94, 94, 107, 107, 129, 146]}, "dispersion_cm-1": {"(ζ, 0, 0)": {"ζ = 0": [0, 0, 0, 121, 121, 121], "ζ = 1/4*": [26, 26, 58, 125, 125, 134], "ζ = 1/2": [41, 41, 101, 125, 125, 134], "ζ = 3/4*": [55, 55, 104, 123, 123, 127], "ζ = 1": [60, 60, 83, 122, 122, 135]}, "(ζ, ζ, 0)": {"ζ = 0": [0, 0, 0, 121, 121, 121], "ζ = 1/4*": [36, 53, 69, 119, 128, 148], "ζ = 1/2": [58, 92, 110, 118, 132, 137], "ζ = 3/4*": [76, 80, 93, 119, 134, 136], "ζ = 1": [60, 60, 83, 122, 122, 135]}, "(ζ, ζ, ζ)": {"ζ = 0": [0, 0, 0, 121, 121, 121], "ζ = 1/8*": [31, 31, 43, 122, 122, 138], "ζ = 1/4": [58, 58, 79, 121, 121, 160], "ζ = 3/8*": [80, 80, 108, 115, 115, 160], "ζ = 1/2": [94, 94, 107, 107, 129, 146]}}, "density_of_states": {"bin_width_cm-1": 10, "percent_of_modes": [0, 0, 0, 1, 2, 4, 7, 9, 9, 7, 8, 13, 18, 14, 5, 2, 0]}, "mean_frequency_cm-1": 104, "mean_frequency_by_element_cm-1": {"La": 103, "Sb": 106}, "debye_temperature_of_the_mean_frequency_K": 200, "widest_gap_cm-1": 0, "zero_point_energy_meV_per_atom": 19.4, "vibrational_free_energy_meV_per_atom": {"50 K": 18, "100 K": 12, "200 K": -16, "298 K": -56, "600 K": -222, "1000 K": -502}, "vibrational_entropy_J_per_K_mol_atoms": {"50 K": 6.6, "100 K": 18.4, "200 K": 33.9, "298 K": 43.5, "600 K": 60.8, "1000 K": 73.5}, "isochoric_heat_capacity_J_per_K_mol_atoms": {"50 K": 12.6, "100 K": 20.6, "200 K": 23.7, "298 K": 24.4, "600 K": 24.8, "1000 K": 24.9}, "isochoric_specific_heat_at_298_K_J_per_g_K": 0.187, "mean_on_site_force_constant_N_per_m": {"La": 95, "Sb": 86}, "rms_displacement_along_one_axis_at_298_K_Å": {"La": 0.087, "Sb": 0.089}, "rms_displacement_along_one_axis_at_0_K_Å": {"La": 0.036, "Sb": 0.038}}, "measured": ["Measured: Debye temperature 211 K.", "Measured: Debye temperature 190 K (NaCl type, single crystal)."], "structure": {"cell": {"a": 6.532}, "sites": [["La", "4a", 0, 0, 0], ["Sb", "4b", 0.5, 0.5, 0.5]], "relaxed_in": "r²SCAN+rVV10", "starting_structure": "a measured one from the Crystallography Open Database"}, "ground_state": {"method": "r²SCAN+rVV10", "program": "dft", "energy_above_hull_meV_per_atom": 0, "magnetic_order": "none"}, "notes_on_the_results": {"notes": ["The zone's boundary is listed only where a wave doubles the cell. The softest mode there has 53% of its kinetic energy on Sb and 47% on La, and moves the atoms mostly across the wavevector. Sb moves furthest.", "The spectrum has no gap wider than 6 cm⁻¹.", "It's calculated as a metal, without LO–TO splitting, so if the real crystal has a gap, the top of each band of modes may be too low.", "The remaining notes are on the crystal's structure and ground state.", "Spin–orbit coupling takes the ground state's density of states at the Fermi level from 0.07 to 0.10 per eV per atom."]}, "run_times": {"this_property": ["r²SCAN+rVV10 single point (2 atoms, 16×16×16 k-mesh): 10 s on 4 vCPUs (AMD EPYC).", "r²SCAN+rVV10 single point, 11 runs: from 20 s (2 atoms, 16×16×16 k-mesh) to 1.9 min (8 atoms, 1,024 k-points) on 16 vCPUs (AMD EPYC), summing to 11 min.", "phonopy, phonon spectrum and thermal properties from given force constants (2 atoms): 2 s on 4 vCPUs (Intel Xeon).", "phonopy, phonon density of states from given force constants (2 atoms): 2 s on 4 vCPUs (Intel Xeon).", "phonopy, phonon dispersion from given force constants (2 atoms): 2 s on 4 vCPUs (Intel Xeon).", "Together these used 2.8 vCPU-hours."]}}